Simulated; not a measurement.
{"title": "Later ligand exchange, on amorphous SiO₂ with 4.1 OH per nm²: first SiMe₂(NMe₂)₂ binds at O–H and loses NMe₂ as HNMe₂; and in this step the grafted group loses NMe₂ as HNMe₂ to another O–H", "sort": "later ligand exchange", "process": "Steps of this sort occur in an inhibitor's adsorption for area-selective deposition. These molecules and this surface are one of many combinations that were calculated for comparison, and need not be a working process.", "equation": "O–H* + O–SiMe₂(NMe₂)* → (O)₂SiMe₂* + HNMe₂", "notation": "A star marks what is bound to the surface. The atoms before a grafted atom count the surface's hydrogens that its ligands have taken, and it may be bonded to more. Me is methyl and NMe₂ is dimethylamido.", "surface": "amorphous SiO₂ with 4.1 OH per nm², carrying the product of O–H* + SiMe₂(NMe₂)₂ → O–SiMe₂(NMe₂)* + HNMe₂. Its Si atom is bonded to one O of the face's own", "molecules": ["SiMe₂(NMe₂)₂, bis(dimethylamino)dimethylsilane", "HNMe₂, dimethylamine"], "series": [{"series": "on several surfaces: first SiMe₂(NMe₂)₂ binds at X–H and loses NMe₂ as HNMe₂; and in this step the grafted group loses NMe₂ as HNMe₂ to another X–H", "what_changes": "the surface", "here": "amorphous SiO₂ with 4.1 OH per nm²"}, {"series": "on amorphous SiO₂ with 4.1 OH per nm²: first SiMe₂L₂ binds at O–H and loses L as HL; and in this step the grafted group loses L as HL to another O–H", "what_changes": "the ligand L", "here": "NMe₂"}, {"series": "on amorphous SiO₂ with 4.1 OH per nm²: first a precursor of Si binds at O–H and loses NMe₂ as HNMe₂; and in this step the grafted group loses NMe₂ as HNMe₂ to another O–H", "what_changes": "the rest of the precursor", "here": "SiMe₂(NMe₂)₂"}, {"series": "on amorphous SiO₂ with 4.1 OH per nm²: SiMe₂(NMe₂)₂ loses one NMe₂ after another, the first as it arrives from the gas", "what_changes": "the number of ligands already lost", "here": 1}], "method": {"slab": "The slab was cut from a glass that the learned potential PET-MAD-S 1.6 quenched from the melt, and that r²SCAN+rVV10 relaxed to zero stress. Its lower part is held, and the cut bonds there are capped with H or OH. That potential chose which silanols to condense, and annealed the top, and r²SCAN+rVV10 then chose among several forms. This is one patch of 1.5 nm² of one glass, whose sites differ from each other and from other patches'. It has strained small rings, and hollows about 5 Å deep. The first exchange was kept to silanols with another Si's within 3.2 Å, so that a second is in reach. For this record DFT relaxed all but the 34 held atoms of the slab's 118 (Si₃₀C₄H₂₃NO₆₀), in a periodic cell of 12.05 by 12.04 Å at 91° (1.45 nm²) that is 27.5 Å high.", "dft": "Plane-wave PAW DFT in our DFT code, with a cutoff of 540 eV (around which the plane waves fade out), the Γ point alone, Gaussian smearing of 0.01 eV and a dipole correction. Each gas is one molecule in a box, at the same cutoff. Structures were converged on r²SCAN+rVV10's own forces, to 0.03 eV/Å unless a doubt says otherwise, by our optimiser, in which a learned potential only chooses the next point. Each energy is then a single point with a search for lower electronic states, magnetic ones included. The values in HSE06-D3(BJ), rev-vdW-DF2, RPBE and ωB97M-V are such single points on r²SCAN+rVV10's structures, and not those methods' own minima or saddles. RPBE has no dispersion term, so can put a state that dispersion binds, as it does a large adsorbed molecule, far too high.", "search": "Paths were searched with the potential PET-MAD (PET-MAD-S 1.6, learned from r²SCAN without spin), with D3(BJ) added. From 5 choices of reacting atoms it relaxed 220 poses with the bonds half made, tried to climb from 32 of them to saddles, and drove the bonds from 20 other starts, and found 19 paths, repeats included. The choices were of these sorts: at an OH bonded to one Si, with that group's own hydrogen; at an OH bonded to one Si, whose proton is passed on by an OH bonded to one Si. A second learned potential made 169 further searches for saddles. 4 of the lowest paths were then tried in DFT. The record gives one that runs downhill from the gas if there is one, and otherwise the lowest, preferring those without side reactions. Each saddle has a negative curvature in DFT, and was followed down on both sides. A lower path, or another reaction altogether, may exist.", "clusters": "A value “on a cluster” is the slab's in ωB97M-V, plus the named method's less ωB97M-V's on C4H17NO2Si2, which is cut from each structure around the reacting atoms, with H on its 4 cut bonds. A gas is its own cluster. Those runs are our DFT code's, all-electron and scalar-relativistic, with the functionals in x2c-TZVPPall with added diffuse functions, and with no counterpoise correction. CCSD(T) is on restricted Hartree–Fock orbitals, with a frozen core and frozen natural orbitals, in x2c-TZVPPall, and MP2 adds the step to x2c-QZVPPall with diffuse functions, without extrapolating. Whatever the cluster leaves out, such as most of a molecule's binding by dispersion, stays the hybrid's. As a test of the cut, the change from r²SCAN+rVV10 to ωB97M-V in the barrier differs by 0.05 eV between cluster and slab, or 6% of that value.", "zero_point_terms": "They are harmonic, from the vibrations of 10 atoms at and around the reacting bonds, with all the others held. Each is for r²SCAN+rVV10's own states, and needn't suit a method whose value is between others. None is given for a value whose free molecule isn't wholly among those atoms.", "warnings": "The optimiser's points go through the program's interface for dynamics, which can warn of a trajectory's energy whenever the search jumps to an unrelated structure. A real change of electronic state at a given structure shows against its single point, and is then listed as a doubt."}, "known_errors": ["This sort of step missed our check against measurements. Against 4 measured apparent activation energies, of silanes with silica's OH and of water with Al–CH₃, with zero-point terms added, r²SCAN+rVV10 was off by 0.27 eV on average (31% of their mean size), and too low in 2. On the same structures the error was 0.26 eV (30%) in HSE06-D3(BJ), 0.28 eV (33%) in rev-vdW-DF2, 0.48 eV (56%) in RPBE. Of 5 differences over 0.3 eV between those cases, r²SCAN+rVV10 had the right sign in 3, and was off by 0.45 eV (55%) on average. One reference was measured in supercritical CO₂, and one is our slope through two measured rates. No barrier of a metal precursor, or on a nitride, was checked. As a rough test of energies, one molecule's ligand exchanges in r²SCAN+rVV10 released this share of a whole cycle's measured heat, which includes the film's condensation: 72% for Al₂O₃.", "In 97 random steps of this kind, searched with one potential, a second search with twice the tries found a path more than 0.1 eV lower, or one with no barrier, in 16, where barriers averaged 0.9 eV. Three slower ones hadn't ended, and neither search can find a mechanism that wasn't among its routes.", "On our structures, mostly of non-metals, VASP's single points repeated 133 of r²SCAN+rVV10's barriers to 0.008 eV on average (1% of their mean size), and 159 reaction energies to 0.012 eV (1%). A finer k-mesh moved such values by under 0.01 eV on average (under 1%), and by 0.17 eV at most.", "Energies are electronic ones, extrapolated to no smearing, with no zero-point, thermal or entropy terms and no spin–orbit coupling. They hold for this slab and coverage, and the slab's size wasn't varied for this case."], "doubts": ["Some of these results are doubtful; see the notes after them."], "reacting_bonds": {"site_and_mechanism": "at an OH bonded to one Si, with that group's own hydrogen", "bonds_to_form": ["H97–N111", "Si101–O96"], "bonds_to_break": ["O96–H97"], "bonds_free_to_break_or_stay": ["Si101–N111"]}, "outcome": "One saddle was found on the path.", "values": [{"quantity": "barrier", "definition": "The energy of the saddle less that of the surface before the step. The path itself starts 0.06 eV above the latter, and no barrier between those two was calculated.", "eV": {"r²SCAN+rVV10": 0.82, "CCSD(T) on a cluster": 0.84, "HSE06-D3(BJ)": 0.92, "rev-vdW-DF2": 0.8, "RPBE": 0.87, "ωB97M-V": 0.81}, "agreement": "The slab's 4 methods with dispersion span 0.12 eV, or 15% of r²SCAN+rVV10's value.", "zero_point_term_to_add_eV": {"r²SCAN+rVV10": 0.04}}, {"quantity": "reverse barrier", "definition": "The energy of the saddle less that of the path's end.", "eV": {"r²SCAN+rVV10": 0.94, "CCSD(T) on a cluster": 1.02, "HSE06-D3(BJ)": 1.0, "rev-vdW-DF2": 0.87, "RPBE": 1.14, "ωB97M-V": 0.99}, "agreement": "The slab's 4 methods with dispersion span 0.13 eV, or 14% of r²SCAN+rVV10's value.", "zero_point_term_to_add_eV": {"r²SCAN+rVV10": -0.01}}, {"quantity": "reaction energy", "definition": "The energy of the products apart less that of the surface before the step. It's negative where the step releases energy. The surface after was relaxed from this path's end, and may not be in its lowest form.", "eV": {"r²SCAN+rVV10": 0.24, "CCSD(T) on a cluster": 0.19, "HSE06-D3(BJ)": 0.27, "rev-vdW-DF2": 0.26, "RPBE": -0.32, "ωB97M-V": 0.21}, "agreement": "The slab's 4 methods with dispersion agree on the sign, and span 0.06 eV, or 25% of r²SCAN+rVV10's value. RPBE, without dispersion, has the opposite sign to r²SCAN+rVV10."}, {"quantity": "reaction energy before anything leaves", "definition": "The energy of the path's end less that of the surface before the step.", "eV": {"r²SCAN+rVV10": -0.12, "CCSD(T) on a cluster": -0.19, "HSE06-D3(BJ)": -0.09, "rev-vdW-DF2": -0.07, "RPBE": -0.27, "ωB97M-V": -0.18}, "agreement": "The slab's 4 methods with dispersion agree on the sign, and span 0.11 eV, or 92% of r²SCAN+rVV10's value. RPBE, without dispersion, has the same sign as r²SCAN+rVV10.", "zero_point_term_to_add_eV": {"r²SCAN+rVV10": 0.05}}, {"quantity": "desorption energy of what leaves", "definition": "The energy of the products apart less that of the path's end. It includes the surface's relaxation afterwards, and no barrier to it was searched for.", "eV": {"r²SCAN+rVV10": 0.37, "CCSD(T) on a cluster": 0.37, "HSE06-D3(BJ)": 0.36, "rev-vdW-DF2": 0.33, "RPBE": -0.05, "ωB97M-V": 0.38}, "agreement": "The slab's 4 methods with dispersion agree on the sign, and span 0.05 eV, or 14% of r²SCAN+rVV10's value. RPBE, without dispersion, has the opposite sign to r²SCAN+rVV10."}], "notes": ["A separate search over sites and conformers found no product of this equation alone that lies more than 0.05 eV below this path's.", "No rate is given, since the barrier or the vibrations that were calculated don't support one."], "states": {"about": "All of these are r²SCAN+rVV10's, unless a key names another method. An atom's number is its place in the cell, and a bonded neighbour is any atom within about 1.3 times the sum of the covalent radii, which at a saddle can be a mere contact. Energies count from the surface before the step, with any arriving gas far away. An imaginary wavenumber is from DFT's curvature along a direction that the optimiser's model gave, so its size is a lower limit. Stiff vibrations are the harmonic ones above 1300 cm⁻¹, of the atoms around the reacting bonds alone. A slab's gap and edges are those of the whole thin slab at its k-points, surface states and underside included, so they aren't the material's own. Where a molecule has no bound empty level, its LUMO is a state of its box. The dipole is the whole cell's, and is positive where its positive end is on top.", "in_order": [{"state": "the surface before the step", "is": "a minimum", "energy_eV": 0.0, "lengths_Å": {"H97–N111": 3.9, "Si101–O96": 3.85, "O96–H97": 0.97, "Si101–N111": 1.75}, "stiff_vibrations_per_cm": [3703], "bonded_neighbours_Å": {"O96": "H97 0.97, Si72 1.63", "H97": "O96 0.97", "Si101": "O100 1.66, N111 1.75, C102 1.85, C106 1.85", "N111": "C112 1.47, C110 1.47, Si101 1.75"}, "bader_charges_e": {"O96": -1.45, "H97": 0.62, "Si101": 3.11, "N111": -1.5}, "gap_eV": {"r²SCAN+rVV10": 4.71, "HSE06-D3(BJ)": 5.62}, "band_edges_from_the_vacuum_eV": {"r²SCAN+rVV10": {"highest_filled": -6.18, "lowest_empty": -1.47}, "HSE06-D3(BJ)": {"highest_filled": -6.87, "lowest_empty": -1.25}}, "dipole_e_Å": -0.14}, {"state": "the path's start", "is": "a minimum", "energy_eV": 0.06, "lengths_Å": {"H97–N111": 1.66, "Si101–O96": 3.45, "O96–H97": 1.02, "Si101–N111": 1.75}}, {"state": "the saddle", "is": "a saddle", "energy_eV": 0.82, "lengths_Å": {"H97–N111": 1.02, "Si101–O96": 2.33, "O96–H97": 1.99, "Si101–N111": 1.93}, "angles_deg": {"O96–H97–N111": 113, "Si101–N111–H97": 105, "H97–O96–Si101": 67, "N111–Si101–O96": 74}, "imaginary_wavenumber_per_cm": 121, "stiff_vibrations_per_cm": [1491, 3331], "bonded_neighbours_Å": {"O96": "Si72 1.59", "H97": "N111 1.02", "Si101": "O100 1.63, C106 1.85, C102 1.89, N111 1.93", "N111": "H97 1.02, C112 1.48, C110 1.48, Si101 1.93"}, "bader_charges_e": {"O96": -1.58, "H97": 0.47, "Si101": 3.08, "N111": -1.31}, "gap_eV": {"r²SCAN+rVV10": 5.88, "HSE06-D3(BJ)": 6.77}, "dipole_e_Å": 0.56}, {"state": "the path's end", "is": "a minimum", "energy_eV": -0.12, "lengths_Å": {"H97–N111": 1.01, "Si101–O96": 1.68, "O96–H97": 3.43, "Si101–N111": 3.41}, "stiff_vibrations_per_cm": [1496, 3509], "bonded_neighbours_Å": {"O96": "Si72 1.64, Si101 1.68", "H97": "N111 1.01", "Si101": "O100 1.66, O96 1.68, C106 1.84, C102 1.85", "N111": "H97 1.01, C112 1.45, C110 1.46"}, "bader_charges_e": {"O96": -1.67, "H97": 0.37, "Si101": 3.14, "N111": -1.06}, "gap_eV": {"r²SCAN+rVV10": 3.87, "HSE06-D3(BJ)": 4.83}, "dipole_e_Å": -0.18}, {"state": "the surface after the step", "is": "a minimum", "lengths_Å": {"Si101–O96": 1.68}, "bonded_neighbours_Å": {"O96": "Si72 1.64, Si101 1.68", "Si101": "O100 1.65, O96 1.68, C106 1.84, C102 1.85"}, "bader_charges_e": {"O96": -1.67, "Si101": 3.14}, "gap_eV": {"r²SCAN+rVV10": 6.17, "HSE06-D3(BJ)": 7.07}, "band_edges_from_the_vacuum_eV": {"r²SCAN+rVV10": {"highest_filled": -7.77, "lowest_empty": -1.6}, "HSE06-D3(BJ)": {"highest_filled": -8.46, "lowest_empty": -1.39}}, "dipole_e_Å": -0.26}, {"state": "the leaving gas", "is": "a molecule of C₂H₇N", "lengths_Å": {"H97–N111": 1.01}, "stiff_vibrations_per_cm": [1477, 3516], "bonded_neighbours_Å": {"H97": "N111 1.01", "N111": "H97 1.01, C112 1.45, C110 1.45"}, "bader_charges_e": {"H97": 0.34, "N111": -1.03}, "homo_lumo_gap_eV": {"r²SCAN+rVV10": 5.14, "HSE06-D3(BJ)": 5.58}}]}, "structures": {"about": "Positions in Å of the reacting groups and the atoms that hold them, with the vacuum along +z. The slab is periodic in its plane, so two bonded atoms may be printed a cell apart. The minima and saddles are r²SCAN+rVV10's.", "the path's start": "Si72 8.20 6.52 14.73; O96 8.20 5.22 15.69; H97 8.71 5.38 16.56; O100 11.32 5.43 15.93; Si101 11.12 5.08 17.52; C102 12.48 5.89 18.49; C106 11.11 3.24 17.68; C110 9.42 7.14 18.16; N111 9.54 5.69 17.96; C112 8.72 4.96 18.94; H113 10.07 7.67 17.46; H114 9.70 7.43 19.18; H115 8.40 7.46 17.97; H116 8.71 3.89 18.72; H117 7.69 5.31 18.88; H118 9.06 5.11 19.97", "the saddle": "Si72 8.32 6.29 14.69; O96 8.63 5.04 15.62; H97 8.15 6.31 17.08; O100 11.18 5.56 15.98; Si101 10.26 5.17 17.27; C102 11.45 5.69 18.65; C106 10.04 3.36 17.58; C110 9.16 7.68 18.19; N111 8.80 6.27 17.87; C112 8.05 5.62 18.97; H113 9.74 8.10 17.37; H114 9.74 7.71 19.10; H115 8.24 8.26 18.31; H116 7.64 4.68 18.61; H117 7.24 6.28 19.29; H118 8.72 5.44 19.81", "the path's end": "Si72 8.27 6.52 14.73; O96 8.48 5.23 15.71; H97 6.67 3.62 18.14; O100 11.08 5.44 15.87; Si101 9.75 5.15 16.82; C102 9.61 6.50 18.07; C106 9.95 3.46 17.53; C110 5.87 5.48 18.07; N111 6.87 4.53 18.54; C112 6.89 4.43 19.99; H113 5.82 5.46 16.98; H114 6.16 6.50 18.36; H115 4.86 5.30 18.47; H116 7.60 3.67 20.30; H117 5.91 4.20 20.43; H118 7.21 5.39 20.42"}, "notes_on_the_results": {"doubts": ["Another proposed path, which might be lower, came to nothing in DFT. The path has a hump, at which no saddle was found."]}, "run_times": ["search for the lowest product with the learned potential PET-MAD and D3(BJ), 2 runs (118 to 128 atoms): 757 to 840 s each on 16 vCPUs (AMD EPYC).", "first guesses at the step's saddles with the learned potential PET-MAD and D3(BJ), 2 runs (118 to 128 atoms): 677 to 839 s each on 16 vCPUs (AMD EPYC).", "relaxations with a learned potential, and not DFT, 2 runs (108 to 118 atoms): 17 to 77 s each on one shared H100.", "checks of the proposed structures with the learned potential PET-MAD and D3(BJ), 3 runs (118 to 128 atoms): 75 to 208 s each on 8 vCPUs (AMD EPYC).", "r²SCAN+rVV10 relaxation in our DFT code, with the learned potential PET-MAD choosing the steps, 11 runs (101 to 118 atoms): 46 to 95 s each on 16 vCPUs (AMD EPYC, Intel Xeon).", "r²SCAN+rVV10 single point in our DFT code, with a search for lower electronic states, 14 runs (101 to 118 atoms): 40 to 140 s each on 16 vCPUs (AMD EPYC, Intel Xeon).", "r²SCAN+rVV10 relaxation of a molecule in our DFT code, with the learned potential PET-MAD choosing the steps, 3 runs (10 to 27 atoms): 21 to 38 s each on 8 vCPUs (AMD EPYC).", "r²SCAN+rVV10 single point of a molecule in our DFT code, with a search for lower electronic states, 3 runs (10 to 27 atoms): 19 to 40 s each on 8 vCPUs (AMD EPYC).", "search for the step's paths with the learned potential PET-MAD and D3(BJ) (118 atoms): 4,306 s on 16 vCPUs (Intel Xeon).", "searches for saddles and their ends with a learned potential, and not DFT, 3 runs (118 atoms): 15 to 269 s each on one shared H100.", "turning groups about their bonds, with no energies: 3 s on 4 vCPUs (AMD EPYC).", "r²SCAN+rVV10 search for saddles and their ends in our DFT code, with the learned potential PET-MAD choosing the steps (118 atoms): 5,087 s on 16 vCPUs (AMD EPYC).", "rev-vdW-DF2 single point of a molecule in our DFT code, with a search for lower electronic states (10 atoms): 35 s on 8 vCPUs (Intel Xeon).", "RPBE single point of a molecule in our DFT code, with a search for lower electronic states (10 atoms): 13 s on 8 vCPUs (AMD EPYC).", "HSE06-D3(BJ) single point of a molecule in our DFT code, with a search for lower electronic states (10 atoms): 23 s on 8 vCPUs (AMD EPYC).", "ωB97M-V single point of a molecule in our DFT code, with a search for lower electronic states (10 atoms): 123 s on 8 vCPUs (Intel Xeon).", "rev-vdW-DF2 single point in our DFT code, with a search for lower electronic states (118 atoms): 53 s on 16 vCPUs (AMD EPYC).", "RPBE single point in our DFT code, with a search for lower electronic states (118 atoms): 66 s on 16 vCPUs (Intel Xeon).", "HSE06-D3(BJ) single point in our DFT code, with a search for lower electronic states (118 atoms): 13 s on one H200.", "ωB97M-V single point in our DFT code, with a search for lower electronic states (118 atoms): 23 s on one H200.", "rev-vdW-DF2 single points on 3 structures in our DFT code, with a search for lower electronic states (118 atoms): 119 s on 16 vCPUs (AMD EPYC).", "RPBE single points on 3 structures in our DFT code, with a search for lower electronic states (118 atoms): 99 s on 16 vCPUs (AMD EPYC).", "HSE06-D3(BJ) single points on 3 structures in our DFT code, with a search for lower electronic states (118 atoms): 40 s on one H200.", "ωB97M-V single points on 3 structures in our DFT code, with a search for lower electronic states (118 atoms): 73 s on one H200.", "r²SCAN+rVV10 force constants by finite differences in our DFT code, 4 runs (108 to 118 atoms): 320 to 647 s each on 16 vCPUs (AMD EPYC).", "r²SCAN+rVV10 force constants by finite differences in our DFT code (10 atoms): 155 s on 8 vCPUs (Intel Xeon).", "single points of a molecule or a capped cluster in HSE06-D3(BJ), ωB97M-V, r²SCAN+rVV10, in a triple-zeta basis, in our DFT code, 5 runs (10 to 26 atoms): 7 to 28 s each on 8 vCPUs (AMD EPYC).", "CCSD(T) of a molecule or a capped cluster in a triple-zeta basis, with MP2 in a quadruple-zeta one, in our DFT code, 4 runs (16 to 26 atoms): 39 to 266 s each on 16 vCPUs (AMD EPYC).", "CCSD(T) of a molecule or a capped cluster in a triple-zeta basis, with MP2 in a quadruple-zeta one, in our DFT code (10 atoms): 21 s on 8 vCPUs (AMD EPYC)."]}